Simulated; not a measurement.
{"formula": "Sc2MgPt9", "space_group": "P4/mmm", "property": "optical response and colour of a metal", "method": {"name": "r²SCAN", "program": "dft", "known_error": "In our tests on 21 metals, its reflectance near 633 nm missed the measured one by 4 percentage points in the median, but by 19 to 28 in copper, TiN and AuAl₂, and in an earlier test by 38 in VN."}, "notes": ["The spectrum is that of independent particles, without local fields or spin–orbit coupling. The free electrons' damping isn't calculated, but taken as 0.1 eV. The transitions between bands are smeared by 0.1 eV, and their lifetimes, which would smooth peaks and dips, are left out.", "A reflectance is a flat surface's at normal incidence, and the colour is that of its mirror reflection in daylight. They and ε are means over polarisations. The film is free-standing and has that mean ε, and the sunlight is AM1.5G. The sphere is far smaller than the wavelength, and a value for a range is a mean over photon energy.", "The lowest plasmon is taken as the first energy at which ε₁ rises through zero with an ε₂ under 2, or under 5 if that zero is sharp. The strongest peak of energy loss can lie far higher. Over 8 eV ε₁ often grazes zero, so the plasmon can be many eV wide, and another zero could have counted. Its energy hasn't been tested against measurement."], "values": {"unscreened_plasma_energy_of_free_electrons_eV": 4.92, "least_unscreened_plasma_energy_over_polarisations_eV": 4.36, "polarisation_of_plasmon_and_onset": "across c", "lowest_plasmon_eV": 21.28, "interband_onset_eV": null, "reflectance_percent": {"450 nm": 69, "550 nm": 60, "633 nm": 54, "650 nm": 53}, "permittivity_at_633_nm": {"ε1": 12, "ε2": 26}, "interband_ε2": {"0.5 eV": 42, "0.75 eV": 30, "1 eV": 24, "1.25 eV": 24, "1.5 eV": 22, "2 eV": 27, "3 eV": 17, "5 eV": 8.3}, "colour_CIELAB": {"L*": 81, "a*": -1, "b*": -7, "C*": 8}, "sunlight_absorbed_by_an_opaque_piece_percent": 39, "daylight_through_a_10_nm_film_percent": 12, "width_of_hyperbolic_range_eV": 0.0, "absorption_of_a_small_sphere_in_water_um2_per_um3": {"400 to 700 nm": 8.4, "700 to 1350 nm": 5.3}, "mean_interband_ε2_from_800_to_2500_nm": 27}, "structure": {"cell": {"a": 3.963, "c": 11.875}, "sites": [["Sc", "2g", 0, 0, 0.3304], ["Mg", "1a", 0, 0, 0], ["Pt", "1c", 0.5, 0.5, 0], ["Pt", "2e", 0, 0.5, 0.5], ["Pt", "2h", 0.5, 0.5, 0.3323], ["Pt", "4i", 0, 0.5, 0.1644]], "relaxed_in": "r²SCAN", "starting_structure": "a calculated one from the Alexandria database"}, "ground_state": {"method": "r²SCAN", "program": "dft", "energy_above_hull_meV_per_atom": 2, "magnetic_order": "none"}, "notes_on_the_results": {"notes": ["The free electrons' plasma energy is 4.92 eV (5.2 across c and 4.4 along c). The plasmon is given for light polarised across c, where the crystal conducts best. That polarisation's ε₁ first rises through zero at 1.31 eV, but with an ε₂ of 22 that is too damped to count as a plasmon. The lowest zero that is sharp, or has little loss, is the plasmon at 21.28 eV.", "Up to 8 eV, the mean ε₂ of the transitions between bands has a local peak of 36 at 2.3 eV. For light polarised across c, the ε₂ of the transitions between bands is already over 1 at 0.3 eV, the lowest energy that is looked at, so no onset is given. A clear window, in which it stays under 1 just above the plasmon, is looked for only where the plasmon lies under 5 eV.", "The absorption of a small sphere of it in water has no strong, clear peak between 0.5 and 5 eV, but rises to 62 μm² per μm³ by 5 eV. The sphere's plasmon needs ε₁ near −3.5 and a small ε₂.", "From 2.40 eV to 2.50 eV, ε₁ is negative for one polarisation and positive for another. But to count as hyperbolic it has to be larger in size than ε₂ in both, and no such range is 0.05 eV wide. Within that stretch it comes nearest at 2.44 eV, where ε is 1.0 + 34i across c and −0.35 + 33i along c."]}, "run_times": {"this_property": ["r²SCAN single point with independent-particle optics (12 atoms, 324 k-points, 162-point k-mesh for the optics, 211 bands, k·p interpolation between the k-points): 3.0 min on 4 vCPUs (AMD EPYC)."]}}